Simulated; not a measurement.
{"formula": "BaAlIrO6", "space_group": "P312", "property": "phonon spectrum", "method": {"name": "harmonic phonons by finite displacements in r²SCAN", "program": "Our DFT code for the forces and phonopy 4.13 for the interpolation, with our own scripts for the force constants and sums", "known_error": "In our tests of r²SCAN, 11 of 136 crystals with a measured structure had an imaginary mode, and in 7 crystals whose lowest mode was at 20i to 73i cm⁻¹, VASP's lay within 9 cm⁻¹ of it."}, "notes": ["Its magnetic state has less symmetry than its space group, as has any distortion that comes with it, which can split modes, and where it makes two kinds of one named point, the softer is listed.", "The zone's boundary is listed only where a wave doubles the cell.", "A negative frequency is an imaginary one.", "Wavevectors q are in the reciprocal axes of the conventional cell.", "The values leave out spin–orbit coupling.", "The remaining notes are on the crystal's structure and ground state.", "The ground state's two gaps alone don't show whether spin–orbit coupling has inverted the bands.", "The magnetic orders were compared without spin–orbit coupling, which is strong on Ir, and can change which is lowest.", "r²SCAN can choose the wrong magnetic order, or give one to a crystal that really has none."], "caution": "Some of these results are doubtful; see the notes after them.", "structure": {"cell": {"a": 5.081, "c": 5.749}, "sites": [["Ba", "1a", 0, 0, 0], ["Al", "1d", "1/3", "2/3", 0.5], ["Ir", "1f", "2/3", "1/3", 0.5], ["O", "6l", -0.0004, 0.3913, 0.6861]], "relaxed_in": "r²SCAN", "starting_structure": "a calculated one from the Alexandria database"}, "values": {"has_imaginary_modes": null, "highest_frequency_cm-1": 754, "optical_frequencies_at_gamma_cm-1": [67, 89, 102, 130, 189, 203, 220, 248, 250, 306, 367, 371, 428, 434, 497, 521, 524, 562, 567, 623, 665, 679, 700, 754], "frequencies_at_zone_boundary_cm-1": {"L": [21, 63, 75, 89, 111, 157, 163, 196, 220, 240, 257, 280, 301, 345, 387, 440, 465, 515, 526, 542, 599, 613, 620, 650, 677, 693, 715], "M": [41, 50, 61, 79, 103, 136, 154, 162, 197, 230, 240, 275, 300, 350, 383, 456, 463, 485, 565, 566, 577, 593, 620, 627, 688, 692, 735], "A": [45, 54, 61, 71, 86, 116, 131, 178, 208, 222, 235, 262, 313, 374, 375, 429, 439, 513, 524, 535, 565, 571, 611, 669, 672, 715, 745]}, "dispersion_cm-1": {"(ζ, 0, 0)": {"ζ = 0": [0, 0, 0, 67, 89, 102, 130, 189, 203, 220, 248, 250, 306, 367, 371, 428, 434, 497, 521, 524, 562, 567, 623, 665, 679, 700, 754], "ζ = 1/24*": [-12, 15, 20, 70, 89, 102, 132, 189, 203, 220, 248, 251, 307, 367, 371, 428, 435, 498, 521, 524, 562, 567, 623, 665, 679, 700, 754], "ζ = 1/4*": [29, 59, 70, 77, 103, 112, 171, 195, 208, 222, 254, 264, 310, 358, 371, 436, 449, 514, 523, 531, 569, 583, 624, 657, 683, 693, 744], "ζ = 1/2": [41, 57, 76, 94, 108, 154, 164, 206, 216, 242, 260, 278, 308, 346, 380, 441, 458, 516, 524, 560, 585, 607, 613, 643, 684, 693, 729]}, "(ζ, ζ, 0)": {"ζ = 0": [0, 0, 0, 67, 89, 102, 130, 189, 203, 220, 248, 250, 306, 367, 371, 428, 434, 497, 521, 524, 562, 567, 623, 665, 679, 700, 754], "ζ = 1/24*": [-13, 23, 31, 68, 89, 100, 134, 189, 199, 223, 249, 250, 307, 366, 371, 429, 436, 499, 522, 524, 562, 567, 623, 664, 680, 699, 753], "ζ = 1/3*": [56, 69, 94, 97, 107, 129, 181, 206, 224, 231, 238, 256, 319, 353, 374, 452, 458, 502, 532, 574, 598, 610, 613, 625, 678, 705, 724], "ζ = 1/2": [41, 57, 76, 94, 108, 154, 164, 206, 216, 242, 260, 278, 308, 346, 380, 441, 458, 516, 524, 560, 585, 607, 613, 643, 684, 693, 729]}, "(0, 0, ζ)": {"ζ = 0": [0, 0, 0, 67, 89, 102, 130, 189, 203, 220, 248, 250, 306, 367, 371, 428, 434, 497, 521, 524, 562, 567, 623, 665, 679, 700, 754], "ζ = 1/4*": [31, 32, 59, 67, 81, 110, 131, 184, 209, 217, 241, 257, 310, 370, 374, 428, 436, 505, 523, 530, 565, 567, 616, 671, 675, 704, 751], "ζ = 1/2": [45, 54, 61, 71, 86, 116, 131, 178, 208, 222, 235, 262, 313, 374, 375, 429, 439, 513, 524, 535, 565, 571, 611, 669, 672, 715, 745]}}, "density_of_states": {"bin_width_cm-1": 40, "percent_of_modes": [2, 10, 8, 4, 6, 7, 7, 4, 3, 4, 2, 6, 4, 6, 7, 6, 5, 6, 3], "percent_imaginary": "<0.1"}, "mean_frequency_cm-1": null, "zero_point_energy_meV_per_atom": null, "vibrational_entropy_J_per_K_mol_atoms": null, "isochoric_heat_capacity_J_per_K_mol_atoms": null}, "ground_state": {"method": "r²SCAN", "program": "our DFT code", "energy_above_hull_meV_per_atom": 80, "magnetic_order": "antiferromagnetic"}, "notes_on_the_results": {"notes": ["The force constants are from frozen waves at 6 distinct wavevectors, on a superlattice that is at least 10 Å across. The softest waves were calculated again with more k-points. One more wave was calculated, where the interpolation was imaginary.", "With so small a gap the electrons are smeared by 0.15 eV, as a metal's are, which can put some of them across it.", "The band gap in r²SCAN is too small for Born charges, so the LO–TO splitting is left out near Γ, and the top of each band of modes may be too low. So may the highest frequency, and any gap between the bands may be too wide or not be real.", "It isn't settled whether any mode is imaginary. The lowest calculated mode is 10i cm⁻¹ at q = (1/8, 0, 0). That mode's stiffness is within the calculation's noise of zero. It has 44% of its kinetic energy on Ir, 29% on Ba and 20% on O.", "The sums over the modes don't count as values, since they need every mode to be real, which is in doubt. With every imaginary mode taken as a real one of the same size, the sums over the zone give a mean frequency of 366 cm⁻¹, a zero-point energy of 68.0 meV per atom, and at 298 K an entropy of 21.2 and a heat capacity of 18.7 J/(K·mol of atoms). The lowest gap in the spectrum runs from 319 to 345 cm⁻¹.", "The forces are those of its calculated antiferromagnetic order at 0 K.", "The dispersion's lines are in the reciprocal axes of the conventional cell, and run from Γ up to the wave that doubles the primitive cell. A point with * is interpolated, which is least sure for the lowest branches, and can make a real mode imaginary. A mode with * that lies below the lowest calculated one may be the interpolation's own error. The moments make some equivalent directions unlike. Each line is only one of those, and its indices don't say which. Here the interpolation may well make the lowest modes too soft. Without the LO–TO splitting, its longitudinal modes may be too low at ζ = 0, and any interpolated point is less sure.", "The remaining notes are on the crystal's structure and ground state.", "In its magnetic order, a distortion strains the crystal by up to 2.3% and shifts atoms by up to 0.05 Å, which is averaged out in the structure that is given.", "Without a U, the gap in r²SCAN of a compound with moments on an open d shell can be several times too narrow."]}, "run_times": {"this_property": ["Our DFT code, r²SCAN single point, 227 runs (spin-polarised): from 26 s (18 atoms, 240 k-points) to 6.3 min (144 atoms, 30 k-points) on 16 vCPUs, summing to 4.7 h.", "phonopy, phonon spectrum and thermal properties from given force constants (9 atoms): 2 s on 4 vCPUs (Intel Xeon).", "phonopy, phonon density of states from given force constants (9 atoms): 1 s on 4 vCPUs (Intel Xeon).", "phonopy, phonon dispersion from given force constants (9 atoms): 1 s on 4 vCPUs (Intel Xeon).", "Together these used 75 vCPU-hours."]}}